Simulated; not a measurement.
{"material": "amorphous SiO₂/largely crystalline HfO₂ with an oxide layer of 75% Be and 25% Ce", "family": "dipole layers between amorphous silica and largely crystalline hafnia", "design": {"dopant": "Be", "codopant": "Ce", "share": 25}, "added_cations_1e14_per_cm2": {"Be": 5.44, "Ce": 1.81}, "method": "Learned potentials made this structure. NEP89 quenched the two films, and PET-MAD relaxed them, and then, with every mass set to 25 u, melted the middle of the stack at 5000 K, held it at 3200 K for 4.5 ps, cooled it to 1400 K in 9 ps and then to 100 K, and relaxed it. r²SCAN at 500 eV (PAW, Γ point, dipole correction) then relaxed it for up to 12 steps, towards 0.12 eV/Å. Atoms tagged 0 stayed where the potentials put them, and those tagged 2 moved as one body. The undoped stacks' and crystalline oxides' values were calculated beforehand in the DFT code, with the same PAW files. A threshold shift is the vacuum step of a blank, which is the same stack with a layer of HfO₂, less this stack's.", "check_against_measurements": "This method missed its check: for six elements, differences between mean shifts were 0.32 V off, where 0.25 was allowed and predicting no change gives 0.44. That supports a large change's direction, and not its size. The other quantities are unchecked. No measured shift was compared for Be. No measured shift was compared for Ce.", "limits": "There is no silicon channel, gate metal or fixed charge, and the layer was put at the interface by hand. The potentials have no explicit long-range electrostatics. PET-MAD's energies favour large dipoles more than r²SCAN's do, so it probably exaggerates differences between layers. The slab's free faces can set its gap. The melt's height is fixed by an assumed volume for each oxide, which the added thickness mostly repeats.", "note": "This is one small glass. Its step scatters from glass to glass by 0.6 to 1.2 V, depending on the layer, so only the mean of many is a prediction. A state's shares are as the DFT code divides it among the atoms, and another division would give other shares.", "zero_of_the_shifts": "The blank only adds HfO₂ to HfO₂, which should shift nothing, yet its vacuum step lies 0.26 ± 0.05 V from that of the stack with no layer, for an unknown cause. So the zero of these shifts is unsure by about that much, and those from the blank were mostly more negative than the measured ones. This layer's mean shift is negative from the blank and positive from the stack with no layer, so the calculation doesn't show which way it moves a threshold.", "threshold_shift_of_all_cells_V": {"mean": -0.1, "standard_error": 0.067, "cells": 124, "mean_from_the_stack_with_no_layer": 0.153}, "r2SCAN": {"vacuum_step_hafnia_less_silica_eV": -1.113, "slab_gap_eV": 1.137, "highest_filled_state_shares": {"O": 0.95, "Si": 0.0, "Hf": 0.05, "Be": 0.0, "Ce": 0.0}, "lowest_empty_state_shares": {"O": 0.04, "Si": 0.0, "Hf": 0.0, "Be": 0.0, "Ce": 0.96}, "threshold_shift_V": -0.48, "largest_force_left_eV_per_angstrom": 0.095, "dopants": {"Be": {"effective_coordination_number": 3.11, "oxygen_bond_angstrom": 1.565, "share_of_its_oxygens_on_Si": 0.35, "share_of_its_oxygens_on_Hf": 0.76}, "Ce": {"effective_coordination_number": 4.63, "oxygen_bond_angstrom": 2.22, "share_of_its_oxygens_on_Si": 0.27, "share_of_its_oxygens_on_Hf": 0.73}}, "Si_O_Si_bridges": 44, "oxygens_on_one_Si": 8, "O_O_bonds": 0}, "structure_from_the_learned_potentials": {"cell_angstrom": [10.5, 10.5, 28.0], "elements": "O O O Si O Si O Si O O O Si Si O Si O Si O O Si O O O Si Si O O O Si Si O Si O Si O Si O Si O Si O O Si O Si O O O O Si O O O O O O O O O O Si O Si O Si O O O O O Si O O O O O Hf O Hf Hf Hf Hf O O O O Hf O O Hf O O Hf O O Hf O O Hf O O O Hf O O O O Hf O Hf Hf O O O Hf O Hf O Hf O Hf O O Hf O O O O O O O O O O Hf Hf O Hf O Hf O O Hf O Be Be Be Ce O O Ce O Be Be O O Be O O O O O", "tags": "000101100101110000010110110111000110101010011011010010101100001101010001111121112211212122222212221121112121221222111212111222212112112122122112111111111111111111", "positions_angstrom": [[5.747, 2.725, 7.658], [1.735, 3.892, 5.69], [0.318, 4.396, 7.836], [6.134, 3.208, 9.157], [6.294, 5.914, 7.518], [4.125, 2.242, 12.962], [2.33, 4.222, 9.731], [0.259, 4.372, 6.209], [9.318, 0.576, 5.428], [8.919, 6.203, 11.98], [5.131, 6.697, 5.422], [9.834, 9.726, 10.751], [0.929, 4.923, 9.284], [2.953, 6.68, 14.054], [8.843, 1.992, 6.088], [10.344, 5.91, 5.805], [7.461, 5.685, 8.62], [9.013, 8.357, 6.068], [1.593, 8.544, 7.792], [7.035, 9.109, 10.783], [6.5, 4.325, 5.467], [5.764, 9.062, 9.76], [9.398, 1.418, 13.873], [5.953, 2.95, 6.069], [1.624, 8.059, 9.33], [6.468, 5.549, 12.567], [3.918, 0.04, 8.655], [10.399, 4.632, 10.522], [10.114, 5.123, 12.055], [4.32, 8.97, 9.009], [9.634, 3.344, 5.598], [9.035, 6.769, 6.27], [1.346, 0.962, 8.46], [3.513, 4.087, 10.835], [7.203, 10.485, 11.615], [6.416, 5.857, 5.889], [0.596, 8.866, 10.229], [2.049, 9.017, 6.309], [6.482, 1.913, 10.042], [10.226, 0.905, 8.491], [7.135, 6.372, 10.024], [4.352, 7.884, 7.761], [3.193, 3.701, 6.418], [1.242, 6.5, 9.265], [7.368, 6.463, 11.629], [0.735, 9.336, 5.452], [3.124, 8.353, 9.931], [3.517, 5.247, 12.001], [9.304, 1.963, 7.657], [6.594, 1.454, 11.579], [8.743, 6.346, 7.842], [9.842, 10.011, 7.764], [0.856, 5.816, 12.818], [4.4, 3.028, 5.504], [8.508, 8.943, 10.139], [3.531, 5.275, 6.899], [4.923, 3.972, 9.978], [3.407, 1.429, 14.219], [7.236, 1.981, 5.753], [2.794, 10.474, 6.417], [9.833, 9.723, 6.164], [7.792, 6.409, 5.314], [8.577, 2.77, 13.535], [9.715, 3.816, 12.983], [3.943, 6.858, 6.525], [9.823, 0.727, 10.047], [7.516, 4.09, 8.937], [9.947, 9.835, 12.326], [2.828, 7.73, 5.711], [3.059, 2.506, 7.54], [2.815, 0.906, 7.769], [6.883, 7.983, 11.946], [5.781, 7.692, 14.738], [3.652, 4.388, 17.51], [4.226, 9.729, 16.012], [7.641, 6.4, 16.844], [0.422, 5.581, 22.255], [0.717, 0.47, 15.799], [4.906, 5.924, 13.735], [8.934, 4.857, 16.385], [2.174, 8.246, 21.15], [7.421, 5.582, 22.255], [9.174, 7.811, 19.052], [8.826, 9.269, 14.62], [7.423, 6.834, 20.672], [5.101, 5.186, 15.479], [9.172, 8.245, 21.153], [5.575, 2.956, 19.027], [7.42, 4.11, 20.867], [5.669, 2.994, 21.157], [0.421, 9.361, 20.868], [9.17, 4.434, 22.682], [7.423, 0.33, 22.261], [7.42, 1.584, 20.68], [5.938, 5.546, 18.701], [0.422, 0.329, 22.262], [5.676, 9.683, 22.683], [2.172, 4.432, 22.685], [1.452, 4.131, 17.669], [10.014, 5.22, 18.099], [7.424, 9.363, 20.864], [2.57, 0.29, 18.157], [7.263, 7.201, 18.583], [5.274, 0.282, 18.529], [5.667, 1.626, 22.634], [2.348, 8.175, 18.995], [2.17, 6.874, 22.623], [0.544, 6.986, 18.498], [5.672, 6.877, 22.625], [3.92, 5.582, 22.253], [0.602, 10.347, 17.618], [3.918, 4.109, 20.865], [9.17, 9.681, 22.686], [9.173, 1.624, 22.634], [7.731, 7.926, 15.412], [10.453, 3.514, 16.224], [3.957, 9.306, 18.107], [2.169, 1.622, 22.636], [7.381, 0.242, 18.094], [5.669, 4.436, 22.679], [3.908, 2.001, 18.382], [1.333, 6.031, 16.49], [2.304, 4.071, 14.268], [2.17, 2.992, 21.16], [0.421, 6.834, 20.67], [3.922, 6.834, 20.67], [2.174, 9.68, 22.681], [7.487, 3.747, 17.327], [9.174, 6.875, 22.627], [5.491, 8.105, 19.069], [4.68, 1.904, 16.412], [0.421, 1.582, 20.678], [2.137, 2.849, 19.071], [0.486, 8.461, 17.023], [9.17, 2.994, 21.159], [3.986, 6.17, 18.562], [3.919, 1.583, 20.678], [5.674, 8.246, 21.151], [7.99, 3.417, 14.925], [3.924, 0.329, 22.261], [3.926, 9.362, 20.867], [7.355, 1.204, 16.506], [3.911, 3.601, 15.547], [0.422, 4.109, 20.868], [6.368, 4.093, 18.344], [4.163, 0.711, 15.517], [2.331, 5.358, 13.167], [1.006, 2.258, 14.752], [2.277, 2.622, 16.508], [9.361, 0.337, 18.378], [0.931, 7.225, 14.915], [9.31, 6.472, 15.062], [7.421, 2.659, 16.21], [9.308, 10.32, 13.607], [5.187, 1.226, 12.321], [7.475, 2.52, 12.4], [4.664, 8.234, 15.733], [4.848, 3.505, 13.669], [2.039, 5.622, 18.961], [4.097, 7.485, 17.012], [7.306, 8.9, 17.22], [3.192, 2.713, 11.707]]}, "structure_after_r2SCAN": {"cell_angstrom": [10.5, 10.5, 28.0], "elements": "O O O Si O Si O Si O O O Si Si O Si O Si O O Si O O O Si Si O O O Si Si O Si O Si O Si O Si O Si O O Si O Si O O O O Si O O O O O O O O O O Si O Si O Si O O O O O Si O O O O O Hf O Hf Hf Hf Hf O O O O Hf O O Hf O O Hf O O Hf O O Hf O O O Hf O O O O Hf O Hf Hf O O O Hf O Hf O Hf O Hf O O Hf O O O O O O O O O O Hf Hf O Hf O Hf O O Hf O Be Be Be Ce O O Ce O Be Be O O Be O O O O O", "tags": "000101100101110000010110110111000110101010011011010010101100001101010001111121112211212122222212221121112121221222111212111222212112112122122112111111111111111111", "positions_angstrom": [[5.747, 2.725, 7.658], [1.735, 3.892, 5.69], [0.318, 4.396, 7.836], [6.144, 3.181, 9.143], [6.294, 5.914, 7.518], [3.87, 1.929, 12.663], [2.365, 4.282, 9.57], [0.259, 4.372, 6.209], [9.318, 0.576, 5.428], [8.726, 6.065, 11.774], [5.131, 6.697, 5.422], [9.838, 9.719, 10.738], [0.926, 4.933, 9.243], [2.6, 6.811, 13.774], [8.843, 1.992, 6.088], [10.344, 5.91, 5.805], [7.461, 5.685, 8.62], [9.013, 8.357, 6.068], [1.593, 8.544, 7.792], [7.036, 9.092, 10.775], [6.5, 4.325, 5.467], [5.761, 9.061, 9.764], [9.022, 1.389, 13.631], [5.953, 2.95, 6.069], [1.624, 8.06, 9.328], [6.193, 5.567, 12.419], [3.918, 0.04, 8.655], [10.374, 4.512, 10.412], [9.93, 5.019, 11.884], [4.319, 8.971, 9.002], [9.634, 3.344, 5.598], [9.035, 6.769, 6.27], [1.346, 0.962, 8.46], [3.472, 4.055, 10.725], [7.19, 10.47, 11.613], [6.416, 5.857, 5.889], [0.628, 8.902, 10.233], [2.049, 9.017, 6.309], [6.462, 1.782, 9.868], [10.226, 0.905, 8.491], [6.972, 6.435, 9.939], [4.352, 7.884, 7.761], [3.193, 3.701, 6.418], [1.159, 6.524, 9.299], [7.188, 6.42, 11.54], [0.735, 9.336, 5.452], [3.13, 8.327, 9.924], [3.372, 5.238, 11.862], [9.304, 1.963, 7.657], [6.388, 1.341, 11.408], [8.743, 6.346, 7.842], [9.842, 10.011, 7.764], [0.605, 5.792, 12.651], [4.4, 3.028, 5.504], [8.512, 8.923, 10.145], [3.531, 5.275, 6.899], [4.943, 3.928, 9.982], [2.943, 1.123, 13.764], [7.236, 1.981, 5.753], [2.794, 10.474, 6.417], [9.833, 9.723, 6.164], [7.792, 6.409, 5.314], [8.239, 2.748, 13.297], [9.462, 3.714, 12.758], [3.943, 6.858, 6.525], [9.818, 0.721, 10.048], [7.516, 4.09, 8.937], [9.955, 9.784, 12.326], [2.828, 7.73, 5.711], [3.059, 2.506, 7.54], [2.815, 0.906, 7.769], [6.865, 7.97, 11.95], [5.339, 7.892, 14.415], [3.259, 4.406, 17.045], [3.667, 9.702, 15.68], [7.23, 6.411, 16.398], [-0.052, 5.558, 21.802], [0.294, 0.485, 15.496], [4.573, 6.249, 13.406], [8.566, 4.884, 15.965], [1.698, 8.222, 20.697], [6.946, 5.559, 21.802], [8.718, 7.778, 18.604], [8.527, 9.287, 14.415], [6.948, 6.811, 20.218], [4.764, 5.219, 14.951], [8.697, 8.222, 20.7], [5.14, 2.935, 18.58], [6.945, 4.087, 20.414], [5.194, 2.971, 20.704], [-0.054, 9.337, 20.414], [8.695, 4.411, 22.229], [6.948, 0.306, 21.808], [6.945, 1.56, 20.226], [5.524, 5.519, 18.267], [-0.053, 0.305, 21.808], [5.201, 9.659, 22.229], [1.697, 4.409, 22.232], [1.086, 4.148, 17.185], [9.629, 5.183, 17.666], [6.949, 9.34, 20.411], [2.109, 0.294, 17.801], [6.808, 7.192, 18.143], [4.801, 0.248, 18.156], [5.192, 1.603, 22.18], [1.823, 8.209, 18.571], [1.695, 6.851, 22.17], [0.093, 6.972, 18.063], [5.196, 6.854, 22.172], [3.445, 5.558, 21.8], [0.144, 10.34, 17.304], [3.443, 4.085, 20.412], [8.695, 9.657, 22.232], [8.698, 1.601, 22.18], [7.313, 7.99, 15.061], [10.132, 3.582, 15.704], [3.473, 9.286, 17.754], [1.694, 1.599, 22.183], [6.905, 0.261, 17.782], [5.194, 4.413, 22.226], [3.451, 1.968, 17.948], [0.862, 6.106, 16.034], [2.094, 4.044, 13.907], [1.694, 2.968, 20.707], [-0.054, 6.81, 20.217], [3.447, 6.811, 20.217], [1.699, 9.656, 22.227], [7.157, 3.77, 17.016], [8.699, 6.852, 22.174], [5.019, 8.063, 18.635], [4.23, 1.813, 16.014], [-0.054, 1.558, 20.225], [1.68, 2.867, 18.608], [0.014, 8.483, 16.619], [8.695, 2.97, 20.706], [3.579, 6.134, 18.148], [3.444, 1.56, 20.225], [5.199, 8.222, 20.698], [7.634, 3.426, 14.64], [3.449, 0.306, 21.807], [3.451, 9.338, 20.414], [6.913, 1.23, 16.197], [3.646, 3.59, 15.123], [-0.053, 4.085, 20.415], [5.99, 4.071, 17.985], [3.666, 0.645, 15.144], [2.089, 5.387, 13.0], [0.702, 2.207, 14.358], [1.932, 2.588, 16.071], [8.892, 0.329, 18.026], [0.476, 7.391, 14.531], [8.924, 6.526, 14.658], [7.074, 2.673, 15.923], [9.064, 10.326, 13.45], [4.908, 0.945, 11.905], [7.104, 2.539, 12.202], [4.157, 8.266, 15.398], [4.7, 3.006, 13.494], [1.621, 5.636, 18.49], [3.635, 7.451, 16.627], [6.845, 8.917, 16.856], [3.038, 2.652, 11.455]]}, "run_times": ["melt and quench of 2 cells with the learned potential PET-MAD, 64 runs (162 atoms): 1,854 to 4,591 s each on 4 vCPUs (AMD EPYC, Intel Xeon).", "r²SCAN relaxation, 128 runs (162 atoms): 320 to 6,192 s each on 16 vCPUs (AMD EPYC, Intel Xeon).", "HSE06 single point, 4 runs (162 atoms): 455 to 1,738 s each on 16 vCPUs (AMD EPYC, Intel Xeon)."]}